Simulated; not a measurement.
{"formula": "YSc(BO3)2", "space_group": "R-3", "property": "Seebeck coefficient against doping and temperature", "of": {"carriers": "holes"}, "method": {"name": "Boltzmann equation at a constant relaxation time, on r²SCAN's bands with spin–orbit coupling", "program": "The DFT code and BoltzTraP2 26.3.1", "known_error": "In our only tests with gaps over 1 eV in r²SCAN, on three oxides and TiCoSb, whose gaps reach 2.2 eV, it fell short of all 14 measured coefficients, typically by a third."}, "notes": ["BoltzTraP2 interpolated the bands from 198 k-points that symmetry leaves distinct, and misses further points near the edges by about 1 meV.", "Each mass is that of one parabolic band with as many holes and the same conductivity or Seebeck coefficient.", "The values without an axis are for grains of all orientations side by side.", "While one sign of carrier conducts, the coefficient depends on how the relaxation time changes with energy, and not on its length. The second set of values has scattering in proportion to the density of states, which in doped crystals missed measurements by more, nearly always falling short, and sometimes had the wrong sign.", "Doping only moves the Fermi level in the static crystal's bands, which is crude at 10²¹ per cm³. Phonon drag and polarons are left out, and whether the crystal can be so doped or so heated isn't calculated.", "The remaining notes are on the crystal's structure and ground state.", "The gap in r²SCAN is typically 20 to 30% too narrow, by our tests."], "caution": "Some of these results are doubtful; see the notes after them.", "values": {"net_doping_per_cm3": [1e+18, 1e+19, 1e+20, 1e+21], "seebeck_coefficient_microvolt_per_K": {"300 K": [716, 518, 323, 147], "600 K": [803, 605, 407, 214], "900 K": [845, 647, 449, 252]}, "seebeck_coefficient_with_scattering_by_density_of_states_microvolt_per_K": {"300 K": [640, 442, 248, 84], "600 K": [741, 543, 346, 158], "900 K": [798, 599, 401, 208]}, "seebeck_coefficient_by_axis_microvolt_per_K": {"a": {"300 K": [721, 523, 328, 152], "600 K": [807, 609, 411, 218], "900 K": [846, 648, 450, 253]}, "c": {"300 K": [698, 500, 304, 128], "600 K": [784, 586, 388, 196], "900 K": [840, 642, 444, 250]}}, "conductivity_over_relaxation_time_1e18_per_ohm_m_s": {"300 K": [0.013, 0.13, 1.2, 11], "600 K": [0.0092, 0.091, 0.91, 8.4], "900 K": [0.007, 0.07, 0.69, 6.6]}, "conductivity_over_relaxation_time_by_axis_1e18_per_ohm_m_s": {"a": {"300 K": [0.015, 0.15, 1.5, 13], "600 K": [0.011, 0.11, 1.1, 10], "900 K": [0.0086, 0.086, 0.86, 8.1]}, "c": {"300 K": [0.0083, 0.083, 0.81, 6.6], "600 K": [0.0051, 0.051, 0.51, 4.5], "900 K": [0.0037, 0.037, 0.36, 3.4]}}, "fermi_level_below_the_valence_band_top_eV": {"300 K": [-0.15, -0.09, -0.03, 0.05], "600 K": [-0.37, -0.25, -0.13, 0.0], "900 K": [-0.61, -0.43, -0.25, -0.06]}, "conductivity_mass_in_electron_masses": {"300 K": [2.2, 2.2, 2.3, 2.5], "600 K": [3.1, 3.1, 3.1, 3.3], "900 K": [4.0, 4.0, 4.1, 4.3]}, "seebeck_mass_in_electron_masses": {"300 K": [5.6, 5.6, 5.7, 5.9], "600 K": [5.5, 5.5, 5.5, 5.4], "900 K": [5.1, 5.1, 5.1, 5.0]}, "highest_power_factor_over_relaxation_time_1e10_W_per_m_K2_s": {"300 K": 24, "600 K": 38, "900 K": 42}, "doping_at_that_power_factor_per_cm3": {"300 K": 1e+21, "600 K": 1e+21, "900 K": 1e+21}, "seebeck_coefficient_at_that_power_factor_microvolt_per_K": {"300 K": 150, "600 K": 214, "900 K": 252}, "gap_of_these_bands_eV": 5.16}, "structure": {"cell": {"a": 4.869, "c": 15.94}, "sites": [["Y", "3a", 0, 0, 0], ["Sc", "3b", 0, 0, 0.5], ["B", "6c", 0, 0, 0.245], ["O", "18f", 0.0194, 0.292, 0.2463]], "relaxed_in": "r²SCAN", "starting_structure": "a calculated one from the Materials Project"}, "ground_state": {"method": "r²SCAN", "program": "dft", "energy_above_hull_meV_per_atom": 11, "magnetic_order": "none"}, "notes_on_the_results": {"notes": ["The bands have a gap of 5.16 eV, against a gap of 5.16 eV without spin–orbit coupling.", "Within 0.3 eV of their top, the valence bands have maxima at the zone-boundary point k = (0, 0.5, 1) (3 valleys), at a point near k = (0.66, −0.36, 0.15) (2 valleys, 0.17 eV lower) and at Γ (one valley, shared by 2 bands, 0.26 eV lower). Here k is in the reciprocal axes of the conventional cell. Valleys with a barrier of under 15 meV between them count as one.", "The highest power factor is sought among the dopings of 10¹⁷ to 10²¹ per cm³ that give the coefficient the carriers' own sign, and leave the Fermi level within 0.5 eV of the gap. At 600 and 900 K it is still rising at one of those limits."]}, "run_times": {"this_property": ["r²SCAN+SOC single point with band energies, 2 runs (10 atoms, 98 k-points): 8 s (bands at 74 k-points) and 13 s (bands at 148 k-points) on 16 vCPUs (AMD EPYC).", "BoltzTraP2, band interpolation and Boltzmann transport (10 atoms, 10 bands, 198 irreducible k-points): 8 s on 4 vCPUs (AMD EPYC).", "BoltzTraP2, band interpolation and search for valleys (10 atoms, 10 bands, 198 irreducible k-points): 3 s on 4 vCPUs (Intel Xeon).", "Together these used 6.3 vCPU-minutes."]}}